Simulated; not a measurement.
{"formula": "Cr2NiPd9", "space_group": "P4/mmm", "property": "magnetic moments under pressure", "method": {"name": "r²SCAN, from cells of slightly less and more volume with the shape and atoms relaxed, at 0 K", "program": "dft", "known_error": "In our tests of r²SCAN on three strongly magnetic metals, the net moment's fall with pressure was within 12% of the measured one in two of them, but three times too small in YFe₂, and in 29 crystals whose d ln m/d ln V was 1 or more, another meta-GGA found no magnetic order in half, and typically differed by a factor of two in the rest."}, "notes": ["The remaining notes are on the crystal's structure and ground state.", "r²SCAN puts the magnetic metals Cr, Fe and Co too low in energy beside many of their compounds, so one that has been made can seem unstable, most of all where that element is among its competing phases.", "r²SCAN can give a metal moments that are too large, or that the real one lacks, and can choose the wrong order."], "caution": "Some of these results are doubtful; see the notes after them.", "values": {"log_moment_slope_with_log_volume": 0.64, "hydrostatic_bulk_modulus_GPa": 173}, "structure": {"cell": {"a": 3.871, "c": 11.603}, "sites": [["Cr", "2g", 0, 0, 0.3305], ["Ni", "1a", 0, 0, 0], ["Pd", "1c", 0.5, 0.5, 0], ["Pd", "2e", 0, 0.5, 0.5], ["Pd", "2h", 0.5, 0.5, 0.3314], ["Pd", "4i", 0, 0.5, 0.1629]], "relaxed_in": "r²SCAN", "starting_structure": "a calculated one from the Alexandria database"}, "ground_state": {"method": "r²SCAN", "program": "dft", "energy_above_hull_meV_per_atom": 21, "magnetic_order": "antiferromagnetic"}, "notes_on_the_results": {"notes": ["Those differ slightly, which adds to the error of any difference between the runs, and can by itself fail a check.", "With 2% less and more volume (steps of 0.02 in ln V), and the shape and atoms relaxed, in the same magnetic order, the pressure changes by +3.64 and −3.27 GPa, which is a bulk modulus of 173 GPa. Each 1% of volume changes a by 0.33% and c by 0.34%.", "The integral of the spin density's size, which is 0.77 μB per atom, changes by −1.30% when squeezed and by +1.25% when stretched, so d ln m/d ln V is 0.64."]}, "run_times": {"this_property": ["r²SCAN relaxation in a fixed cell, 3 runs (24 atoms, 243 k-points, spin-polarised): from 52 s (3 steps) to 1.8 min (2 steps) on 16 vCPUs, summing to 4.2 min.", "r²SCAN relaxation in a fixed cell, 4 runs (24 atoms, 243 k-points, spin-polarised): from 2.9 min (2 steps) to 4.9 min (3 steps) on 16 vCPUs (Intel Xeon), summing to 15 min.", "Together these used 5.1 vCPU-hours."]}}